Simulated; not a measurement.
{"formula": "CeAgSn", "space_group": "P6_3mc", "property": "orbital make-up of the electronic states", "method": {"name": "r²SCAN, with Löwdin's projections of the states", "program": "our DFT code", "known_error": "In our tests on 61 crystals, our DFT code and VASP agreed within 0.05 eV on a centre and 1 point on a share nine times in ten, but another choice of orbitals often changes a share by 10 to 60% of itself, and typically moves a centre by 0.1 eV, or by 0.3 for an early metal's d and 0.7 for a metal's p."}, "notes": ["Our DFT code projects the states on free atoms' orbitals, made orthogonal by Löwdin's method, and our own script averages over energy, so counts and shares are approximate.", "A shell's centre is the mean energy of the middle 80% of its filled states, over all its element's atoms, and its marks are the means around their 10% and 90% points. Its count includes its share of the bonds, so a formally empty shell has one too.", "Energies are from the Fermi level, and states are counted down to −12 eV, or −17 for Ce 5d, Sn 5s and Sn 5p. A shell may have gaps between its marks, so its centre is a mean and needn't be a level. Weight in a distant band can pull a mark far out, and the centre too.", "Densities of states are of both spins, and are converged to about 5%, except beside narrow peaks and in dips. Those at the Fermi level are averaged over about 0.1 eV, so beside a steep edge they take in its tail.", "The rest of the states lies in shells that aren't named, such as most elements' outer s, or in no orbital, as between the atoms. Most metals' empty p shells aren't projected on, so their neighbours' counts and shares take in part of that weight.", "The d shell of Ce is wide enough to take in part of the neighbours' states, so its weight in the filled states and at the Fermi level can be too high.", "These states are calculated without spin–orbit coupling, which would split Ce 4f and Sn 5p.", "The remaining notes are on the crystal's structure and ground state.", "r²SCAN leaves the 4f electron of trivalent Ce at the Fermi level, which can make an insulator a metal. A partly filled 4f shell has several states in r²SCAN, and a calculation can end in one that is up to 0.1 eV per atom above the lowest.", "r²SCAN can give a metal moments that are too large, or that the real one lacks, and can choose the wrong order."], "caution": "The crystal's structure or ground state is in some doubt; see the notes after the results.", "structure": {"cell": {"a": 4.806, "c": 7.764}, "sites": [["Ce", "2a", 0, 0, 0], ["Ag", "2b", "1/3", "2/3", 0.2007], ["Sn", "2b", "1/3", "2/3", 0.7803]], "relaxed_in": "r²SCAN", "starting_structure": "a calculated one from the Materials Project"}, "values": {"filled_shells": {"Ce 5d": {"electrons_per_atom": 2.1, "centre_eV": -2.31, "lower_mark_eV": -6.6, "upper_mark_eV": -0.7}, "Ce 4f": {"electrons_per_atom": 1.2, "centre_eV": -0.6, "lower_mark_eV": -1.3, "upper_mark_eV": -0.4}, "Ag 4d": {"electrons_per_atom": 9.7, "centre_eV": -5.2, "lower_mark_eV": -5.5, "upper_mark_eV": -4.6}, "Sn 5s": {"electrons_per_atom": 1.4, "centre_eV": -7.52, "lower_mark_eV": -8.2, "upper_mark_eV": -3.8}, "Sn 5p": {"electrons_per_atom": 3.1, "centre_eV": -2.03, "lower_mark_eV": -4.8, "upper_mark_eV": -0.9}}, "states_at_the_fermi_level_per_eV_per_atom": 0.039, "mean_states_per_eV_per_atom_in_ranges_from_the_fermi_level": {"−1.5 to 0 eV": 0.83, "−0.3 to 0 eV": 0.094, "0 to 0.3 eV": 0.14, "0 to 1.5 eV": 2.53}, "shares_at_the_fermi_level_percent": {"Ce 5d": 47, "Ce 4f": 21, "Sn 5p": 21, "Ag 4d": 5, "the rest": 6}, "states_at_the_fermi_level_per_eV_per_atom_of_its_element": {"Ce 5d": 0.055, "Ce 4f": 0.025, "Ag 4d": 0.006, "Sn 5s": 0.0, "Sn 5p": 0.024}}, "ground_state": {"method": "r²SCAN", "program": "our DFT code", "energy_above_hull_meV_per_atom": 0, "magnetic_order": "antiferromagnetic"}, "notes_on_the_results": {"notes": ["Within 1.5 eV of the Fermi level the density of states, per eV and atom and averaged over about 0.1 eV, is highest (6.93) at +1.40 eV. Within 1.5 eV of the Fermi level it is lowest (0.031) at −0.05 eV.", "The remaining notes are on the crystal's structure and ground state.", "Learned potentials relaxed some other structures of this formula and put them higher, and DFT didn't calculate them, so one may still be lower."]}, "run_times": {"this_property": ["Our DFT code, r²SCAN single point with density of states (12 atoms, 200 k-points, 1,008-point k-mesh for the density of states, spin-polarised): 1.8 min on 16 vCPUs (AMD EPYC)."]}}